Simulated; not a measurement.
{"formula": "Y3NiGa5", "space_group": "P-62m", "property": "relaxed structure and formation energy", "method": {"name": "r²SCAN", "program": "dft", "known_error": "On alloys and other crystals with few anions or none in our tests, it missed measured formation enthalpies by 0.05 eV per atom and volumes by 1.5% on average. Its competing phases and elements may have used any of our builds. Put on one zero, their energies agreed within 0.13 meV per atom in nine of ten, but about one magnetic run in fifty ended in another state."}, "notes": ["A learned potential took the relaxation's first steps, and DFT finished it. No distortion of lower symmetry was looked for, except any that an order of spins or orbitals brings, so the crystal may be unstable against one.", "The hull is built from a list of measured and predicted phases of these elements, in the same method. Most of those were relaxed by a learned potential and then loosely by DFT, which in a few left the potential's cell as it was.", "In our tests the cohesive energies of 22 transition metals missed by 0.4 eV per atom on average, and a compound carries its elements' errors in proportion.", "The states at the Fermi level are averaged over about 0.1 eV.", "A label such as Ga1 counts that element's sites, in the structure's order.", "The formation energy is relative to hcp Y (ferromagnetic in r²SCAN, unlike the real metal; the moments lower that metal by about 40 meV per Y atom), ferromagnetic fcc Ni and α-Ga.", "Our list of phases has no other structure of this formula, so none was compared."], "structure": {"cell": {"a": 6.872, "c": 4.206}, "sites": [["Y", "3f", 0.4038, 0, 0], ["Ni", "1a", 0, 0, 0], ["Ga", "2d", "1/3", "2/3", 0.5], ["Ga", "3g", 0.7659, 0, 0.5]], "relaxed_in": "r²SCAN", "before_relaxation": {"source": "a calculated one from the Open Quantum Materials Database", "space_group": "P-62m", "cell": {"a": 6.879, "c": 4.218}, "sites": [["Y", "3f", 0.4078, 0, 0], ["Ni", "1a", 0, 0, 0], ["Ga", "2d", "1/3", "2/3", 0.5], ["Ga", "3g", 0.765, 0, 0.5]]}}, "values": {"formation_energy_eV_per_atom": -0.737, "energy_above_hull_meV_per_atom": 12, "cohesive_energy_eV_per_atom": 4.2, "band_gap_eV": 0.0, "states_at_fermi_level_per_eV_per_atom": 0.25, "unenhanced_sommerfeld_coefficient_mJ_per_K2_per_mol_of_atoms": 0.58, "density_g_per_cm3": 6.51, "volume_Å3_per_atom": 19.11, "magnetic_order": "none", "dimensions_of_bonding": 3, "is_polar": false, "nearest_neighbours_Å": {"Ni–Ga": 2.65, "Ga–Ga": 2.7, "Y–Ni": 2.77}, "neighbours": {"Y": "1 Ni at 2.77 Å, 10 Ga (4 at 2.97, 4 at 3.20 and 2 at 3.26 Å) and 4 Y at 3.62 Å", "Ni": "6 Ga at 2.65 Å and 3 Y at 2.77 Å", "Ga1": "3 Ga at 2.70 Å and 6 Y at 2.97 Å", "Ga2": "2 Ni at 2.65 Å, 4 Ga (2 at 2.70 and 2 at 2.79 Å) and 6 Y (4 at 3.20 and 2 at 3.26 Å)"}, "lowest_mixture_of_other_formulas": [{"formula": "Y2NiGa3", "space_group": "P6_3/mmc", "share_of_atoms": 0.667, "formation_energy_eV_per_atom": -0.737, "structure_is_by_analogy": true}, {"formula": "YGa2", "space_group": "P6/mmm", "share_of_atoms": 0.333, "formation_energy_eV_per_atom": -0.773, "structure_is_from": "the Materials Project"}], "energy_above_that_mixture_meV_per_atom": 12}, "notes_on_the_results": {"notes": ["The relaxed crystal is itself among the listed phases, one built by analogy with a form of Tm₃NiGa₅.", "No lower state came from starting with parallel or opposed spins.", "Its electrons could fill whole bands, but these overlap the next by at least 0.89 eV."]}, "run_times": {"relaxation_and_ground_state": ["The learned potential PET-OMat, first guess at the structure, which DFT may not use (9 atoms): 9 s on 4 vCPUs (AMD EPYC).", "r²SCAN single point, 10 runs: from 9 s (9 atoms, 225 k-points, light settings) to 34 s (18 atoms, 5×5×5 k-mesh, spin-polarised, light settings) on 4 vCPUs (AMD EPYC), summing to 2.8 min.", "r²SCAN single point, 2 runs (18 atoms, spin-polarised, light settings): 19 s (180 k-points) and 23 s (162 k-points) on 16 vCPUs (AMD EPYC).", "r²SCAN relaxation (9 atoms, 324 k-points, 5 steps): 25 s on 4 vCPUs (AMD EPYC).", "r²SCAN relaxation (9 atoms, 588 k-points, 4 steps): 12 s on 16 vCPUs (AMD EPYC).", "r²SCAN single point with band energies (9 atoms, 360 k-points, bands at 134 k-points): 10 s on 16 vCPUs (AMD EPYC).", "Together these used 31 vCPU-minutes."]}}